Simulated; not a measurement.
{"formula": "Ca4AuIn", "space_group": "P2_1/m", "property": "electric field gradients and quadrupole couplings", "method": {"name": "r²SCAN", "program": "dft", "known_error": "These runs use's own PAW data, which differ from the ground state's."}, "notes": ["The gradients are for atoms at rest. Vzz is the tensor's principal value of largest size. A coupling is the size of eQVzz/h, for the isotope's tabulated quadrupole moment Q (Stone, IAEA, INDC(NDS)-0833, 2021). A site's number counts its element's sites in the structure's order.", "Spin–orbit coupling is left out, which can move the gradients at and beside Au and In. In our tests it moved some heavy elements' by next to nothing, and Bi's in Bi₂Se₃ by over half."], "caution": "Some of these results are doubtful; see the notes after them.", "structure": {"cell": {"a": 5.743, "b": 7.475, "c": 8.8, "beta": 100.99}, "sites": [["Ca", "2e", 0.1437, 0.25, 0.0632], ["Ca", "2e", 0.7819, 0.25, 0.6283], ["Ca", "4f", 0.3249, 0.5148, 0.744], ["Au", "2e", 0.6255, 0.25, 0.9567], ["In", "2e", 0.2268, 0.25, 0.4269]], "relaxed_in": "r²SCAN", "starting_structure": "a calculated one from the Alexandria database"}, "values": {"sites": {"Ca1": {"Vzz_1e21_V_per_m2": 2.11, "asymmetry": 0.38, "isotope": "43Ca", "quadrupole_coupling_size_MHz": 2.08, "highest_NQR_line_MHz": 0.439}, "Ca2": {"Vzz_1e21_V_per_m2": -1.11, "asymmetry": 0.53, "isotope": "43Ca", "quadrupole_coupling_size_MHz": 1.09, "highest_NQR_line_MHz": 0.227}, "Ca3": {"Vzz_1e21_V_per_m2": 1.81, "asymmetry": 0.76, "isotope": "43Ca", "quadrupole_coupling_size_MHz": 1.78, "highest_NQR_line_MHz": 0.359}, "Au": {"Vzz_1e21_V_per_m2": 10.4, "asymmetry": 0.04, "Vzz_axis": "at 33° to its shortest bond (to Ca)", "isotope": "197Au", "quadrupole_coupling_size_MHz": 137, "highest_NQR_line_MHz": 68.6}, "In": {"Vzz_1e21_V_per_m2": -5.45, "asymmetry": 0.79, "isotope": "115In", "quadrupole_coupling_size_MHz": 102, "highest_NQR_line_MHz": 16.0}}}, "ground_state": {"method": "r²SCAN", "program": "dft", "energy_above_hull_meV_per_atom": 68, "magnetic_order": "none"}, "notes_on_the_results": {"notes": ["By Löwdin's projections in the DFT code, Au's d orbitals hold 9.69 electrons, and dxy + dx²−y² − (dxz + dyz)/2 − dz² is +0.02, with z along the axis of Vzz. These counts move charge from anions to cations, so they compare only between sites with like neighbours, and to about 0.03 electron. A positive imbalance makes Vzz more positive, but uneven p orbitals, which aren't counted, often outweigh it.", "The gradient at Au is less sure than the known error says. Those of linear gold(I) were 11 to 38% too small, and those of square-planar gold(III) up to 1.9 mm/s off, most of all where the measured one is near zero.", "At Ca1, Ca2, Ca3 and In, a coarser mesh of k-points may change the gradient by up to a quarter, or by 0.04 × 10²¹ V/m² where it is small."]}, "run_times": {"this_property": ["r²SCAN single point with electric field gradients (12 atoms, 528 k-points): 2.2 min on 4 vCPUs (Intel Xeon).", "r²SCAN single point with electric field gradients on a coarser k-mesh as a check (12 atoms, 270 k-points): 86 s on 4 vCPUs (Intel Xeon).", "r²SCAN single point (12 atoms, 270 k-points): 18 s on 16 vCPUs (AMD EPYC).", "Together these used 19 vCPU-minutes."]}}